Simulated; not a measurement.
{"subject": "Diffusion of Ag in place of Co, with one Co vacancy, along the Σ11 (113)[1-10] symmetric tilt boundary of CoSi2 (fluorite)", "series": ["Vacancies, alone or with a guest, diffusing along the Σ11 (113)[1-10] symmetric tilt boundary of CoSi2 (fluorite), in which the moving element changes", "Diffusion of Ag in place of Co, with one Co vacancy, along grain boundaries of CoSi2 (fluorite), in which the boundary changes"], "method": "Plane-wave PAW r²SCAN, at a cutoff of 510 eV, with no spin–orbit coupling, zero-point energy, tunnelling or entropy. The periodic cell has 180 sites and one defect, 8.4 Å from its images. Its size is fixed, as are the atoms at its second boundary, 12.1 Å away. The perfect crystal's cell has 96 sites, and meshes that are about as dense. A learned potential proposed the defect's forms and the hops between them, some of several atoms at once, within about 4.5 Å of the boundary. An optimiser of ours then relaxed on r²SCAN's forces the forms that might be lowest, and the forms and saddles of the lowest routes, aiming at 0.03 eV/Å, on 4 k-points and with a Gaussian smearing of 0.25 eV. Those runs had no spin. It passed by those of the host's hops that the potential, corrected by the case's DFT results, put about 0.3 eV or more under their route's top. For some lesser hop it found only a path that stays under the route's top, and no saddle. Hops in which atoms pass from site to site in a ring round the cell, or that take an antisite about half its width from the rest of the defect, were left out. Each relaxed hop was traced from end to end, in steps that move no atom by more than about 1 Å, so a short one may have no points but its ends and its top. No frequencies were calculated. Each energy is a single point on 25 k-points, with a search for lower electronic states, extrapolated from a smearing of 0.15 eV. There the program solves a few k-points and interpolates to the rest, and the search's trials take a coarser mesh. The other methods are such single points on r²SCAN's deciding structures, on 25 k-points, scaled to their own volume of CoSi2: PBEsol (390 eV, lengths × 0.9993) and RPBE (390 eV, lengths × 1.0144). Lengths, charges and moments are r²SCAN's. A route is a chain of hops that carries Ag on without end, at least partly along the named direction, and its migration barrier is its highest point over that defect's lowest form. A guest and its vacancy or extra atom travel together, within about half the cell's width, so routes on which they part are left out. Of the host's atoms only Co was sent from site to site, so forms and routes with antisites weren't sought, though any that turned up count. They could raise or lower the barrier. Each migration barrier counts from the lowest state in its own cell, so where the boundary binds the mover it can have a higher one than the crystal and still carry more.", "known_errors": "In random cases without a gap, a second search, twice as hard and on another potential, changed the easiest direction's value by 0.03 eV on average (2% of the mean value), and by over 0.1 eV in 4 of 32, and the other direction's by 0.02 eV on average (1% of the mean value), and by over 0.1 eV in 3 of 32. In tests, mostly of metals' grain boundaries, a new search in a cell of about twice the area changed the easiest direction's value by 0.15 eV on average (8% of the mean value), and by over 0.1 eV in 7 of 12, and the other direction's by 0.13 eV on average (6% of the mean value), and by over 0.1 eV in 3 of 11. One ordered boundary or interface at 0 K isn't a real one, which is more disordered and has many routes. ", "lab_check": "Too few measurements could be compared to pass or fail our migration barriers in conducting compounds. The mean error of r²SCAN was 1.56 eV for 3 loosely measured activation energies of guests in films of TiN (205% of their size, with all of ours too high). Such measurements disagree widely, and a film may have open gaps between its grains.", "clean_boundary": {"method": "r²SCAN", "crystal": "fluorite", "sigma": 11, "disorientation_deg": 50.48, "energy_J_m2": 1.024, "excess_volume_A": 0.06, "roomiest_hole_radius_A": 2.29, "roomiest_hole_radius_in_the_bulk_A": 2.3, "repeat_in_coincidence_cells": 2, "found_by": "A search of 2,272 trials on interatomic potentials, ranked by the learned PET-MAD, varied the grains' slide, the boundary's number of atoms and its repeat, at the crystal's composition. r²SCAN relaxed the lowest candidates, and this is the lowest of those that ended soundly, or the simplest that ties with it."}, "doubts": ["At the boundary a lone Co vacancy's lowest route passes through antisites in r²SCAN. Those weren't sought systematically beside the guest, so the guest's barrier may be too high, and its values don't compare with that vacancy's.", "Some of these results are doubtful; see the notes after them."], "in_the_perfect_crystal": [{"defect": "Ag in place of Co, with one Co vacancy", "searched": {"PET-MAD": {"starts": 108, "forms": 45, "paths": 169}, "r²SCAN": {"forms": 8, "paths": 3}}, "forms": [{"form": "A", "Ag": {"neighbours_A": {"Si": [2.5, 2.51, 2.51, 2.51, 2.51, 2.51, 2.51, 2.51]}, "next_atom_beyond_those_A": 3.77, "Voronoi_volume_A3": 13.7, "from_the_nearest_Co_site_A": 0.0, "Bader_charge_e": -0.91}, "emptiest_Co_site_before_it_was_emptied": {"neighbours_A": {"Si": [2.3, 2.3, 2.3, 2.3, 2.3, 2.3, 2.3, 2.3]}, "next_atom_beyond_those_A": 3.76, "Voronoi_volume_A3": 10.6}, "nearest_atom_to_that_site_now_A": 2.28, "Ag_to_that_A": 9.21, "over_the_lowest_form_eV": {"r²SCAN": 0.0}}, {"form": "B", "Ag": {"neighbours_A": {"Si": [2.5, 2.5, 2.5, 2.51, 2.51, 2.51, 2.51, 2.52]}, "next_atom_beyond_those_A": 3.7, "Voronoi_volume_A3": 13.7, "from_the_nearest_Co_site_A": 0.04, "Bader_charge_e": -0.86}, "emptiest_Co_site_before_it_was_emptied": {"neighbours_A": {"Si": [2.3, 2.3, 2.3, 2.3, 2.3, 2.3, 2.3, 2.3]}, "next_atom_beyond_those_A": 3.76, "Voronoi_volume_A3": 10.6}, "nearest_atom_to_that_site_now_A": 2.04, "Ag_to_that_A": 3.72, "over_the_lowest_form_eV": {"r²SCAN": 0.24}}, {"form": "C", "Ag": {"neighbours_A": {"Si": [2.47, 2.5, 2.51, 2.51, 2.52, 2.56, 2.56, 2.57], "Co": [2.63]}, "next_atom_beyond_those_A": 3.67, "Voronoi_volume_A3": 13.4, "from_the_nearest_Co_site_A": 0.08, "Bader_charge_e": -0.78}, "emptiest_Co_site_before_it_was_emptied": {"neighbours_A": {"Si": [2.3, 2.3, 2.3, 2.3, 2.3, 2.3, 2.3, 2.3]}, "next_atom_beyond_those_A": 3.76, "Voronoi_volume_A3": 10.6}, "nearest_atom_to_that_site_now_A": 2.0, "Ag_to_that_A": 3.7, "host_atoms_well_off_their_sites": 1, "over_the_lowest_form_eV": {"r²SCAN": 1.62}}, {"form": "D", "Ag": {"neighbours_A": {"Si": [2.38, 2.38, 2.53, 2.53, 2.54, 2.54, 2.65, 2.65], "Co": [2.57, 2.57, 2.7, 2.71]}, "next_atom_beyond_those_A": 4.21, "Voronoi_volume_A3": 12.3, "from_the_nearest_Co_site_A": 2.52, "Bader_charge_e": -0.36}, "emptiest_Co_site_before_it_was_emptied": {"neighbours_A": {"Si": [2.3, 2.3, 2.3, 2.3, 2.3, 2.3, 2.3, 2.3]}, "next_atom_beyond_those_A": 3.76, "Voronoi_volume_A3": 10.6}, "nearest_atom_to_that_site_now_A": 2.25, "Ag_to_that_A": 2.52, "over_the_lowest_form_eV": {"r²SCAN": 2.33}}], "main_hops": [{"hop": 1, "between_forms": ["B", "D"], "atoms_that_move_A": [["Ag", 2.49]], "Ag_at_the_top": {"neighbours_A": {"Si": [2.35, 2.35, 2.41, 2.41, 2.72, 2.72, 2.74, 2.74], "Co": [2.61, 2.61, 2.66, 2.99]}, "next_atom_beyond_those_A": 3.99, "Voronoi_volume_A3": 13.1, "Bader_charge_e": -0.45}, "top_over_its_two_ends_eV": {"r²SCAN": [2.12, 0.03]}, "top_over_the_lowest_form_eV": {"r²SCAN": 2.36}}, {"hop": 2, "between_forms": ["C", "B"], "atoms_that_move_A": [["Co", 2.52]], "Co_at_the_top": {"neighbours_A": {"Si": [2.15, 2.16, 2.19, 2.3]}, "next_atom_beyond_those_A": 2.74, "Voronoi_volume_A3": 13.6, "Bader_charge_e": -0.64}, "top_over_its_two_ends_eV": {"r²SCAN": [1.02, 2.39]}}], "lowest_route_in_any_direction": {"hops_in_a_repeat": 20, "repeat_A": 3.76, "highest_hop": 2}}], "at_the_boundary": [{"defect": "Ag in place of Co, with one Co vacancy", "searched": {"PET-MAD": {"starts": 650, "forms": 351, "paths": 403}, "r²SCAN": {"forms": 29, "paths": 23, "further_tops_looked_at": 9}}, "forms": [{"form": "A", "Ag": {"height_A": 0.0, "neighbours_A": {"Si": [2.52, 2.58, 2.63, 2.63, 2.63, 2.72, 2.72, 2.72, 2.84], "Co": [2.71]}, "next_atom_beyond_those_A": 3.62, "Voronoi_volume_A3": 15.3, "from_the_nearest_Co_site_A": 0.16}, "emptiest_Co_site_before_it_was_emptied": {"height_A": 1.31, "neighbours_A": {"Si": [2.29, 2.31, 2.32, 2.34, 2.35, 2.39, 2.47], "Co": [2.54, 2.62, 2.64, 2.73, 2.73]}, "next_atom_beyond_those_A": 3.49, "Voronoi_volume_A3": 10.9}, "nearest_atom_to_that_site_now_A": 2.11, "Ag_to_that_A": 5.98, "over_the_lowest_form_eV": {"r²SCAN": 0.0}}, {"form": "B", "Ag": {"height_A": 0.0, "neighbours_A": {"Si": [2.54, 2.6, 2.63, 2.63, 2.66, 2.7, 2.71, 2.73, 2.82], "Co": [2.72]}, "next_atom_beyond_those_A": 3.62, "Voronoi_volume_A3": 15.4, "from_the_nearest_Co_site_A": 0.16}, "emptiest_Co_site_before_it_was_emptied": {"height_A": 1.31, "neighbours_A": {"Si": [2.29, 2.31, 2.32, 2.34, 2.35, 2.39, 2.47], "Co": [2.54, 2.62, 2.64, 2.73, 2.73]}, "next_atom_beyond_those_A": 3.49, "Voronoi_volume_A3": 10.9}, "nearest_atom_to_that_site_now_A": 2.23, "Ag_to_that_A": 2.76, "host_atoms_well_off_their_sites": 1, "over_the_lowest_form_eV": {"r²SCAN": 0.0}}, {"form": "C", "Ag": {"height_A": 0.08, "neighbours_A": {"Si": [2.54, 2.61, 2.63, 2.66, 2.66, 2.68, 2.69, 2.73, 2.83], "Co": [2.73]}, "next_atom_beyond_those_A": 3.62, "Voronoi_volume_A3": 15.4, "from_the_nearest_Co_site_A": 0.15}, "emptiest_Co_site_before_it_was_emptied": {"height_A": 1.31, "neighbours_A": {"Si": [2.29, 2.31, 2.32, 2.34, 2.35, 2.39, 2.47], "Co": [2.54, 2.62, 2.64, 2.73, 2.73]}, "next_atom_beyond_those_A": 3.49, "Voronoi_volume_A3": 10.9}, "nearest_atom_to_that_site_now_A": 2.22, "Ag_to_that_A": 2.72, "host_atoms_well_off_their_sites": 1, "over_the_lowest_form_eV": {"r²SCAN": 0.03}}, {"form": "D", "Ag": {"height_A": 0.03, "neighbours_A": {"Si": [2.45, 2.65, 2.66, 2.66, 2.67, 2.67, 2.68, 2.7, 2.7]}, "next_atom_beyond_those_A": 3.72, "Voronoi_volume_A3": 16.0, "from_the_nearest_Co_site_A": 0.22}, "emptiest_Co_site_before_it_was_emptied": {"height_A": 1.31, "neighbours_A": {"Si": [2.29, 2.31, 2.32, 2.34, 2.35, 2.39, 2.47], "Co": [2.54, 2.62, 2.64, 2.73, 2.73]}, "next_atom_beyond_those_A": 3.49, "Voronoi_volume_A3": 10.9}, "nearest_atom_to_that_site_now_A": 2.23, "Ag_to_that_A": 2.67, "over_the_lowest_form_eV": {"r²SCAN": 0.09}}, {"form": "E", "Ag": {"height_A": 0.05, "neighbours_A": {"Si": [2.44, 2.53, 2.58, 2.6, 2.84, 2.85, 2.9, 2.91], "Co": [2.55, 2.8, 2.95, 2.99]}, "next_atom_beyond_those_A": 3.32, "Voronoi_volume_A3": 14.7, "from_the_nearest_Co_site_A": 1.33}, "emptiest_Co_site_before_it_was_emptied": {"height_A": 1.31, "neighbours_A": {"Si": [2.29, 2.31, 2.32, 2.34, 2.35, 2.39, 2.47], "Co": [2.54, 2.62, 2.64, 2.73, 2.73]}, "next_atom_beyond_those_A": 3.49, "Voronoi_volume_A3": 10.9}, "nearest_atom_to_that_site_now_A": 2.11, "Ag_to_that_A": 6.35, "over_the_lowest_form_eV": {"r²SCAN": 0.35}}, {"form": "F", "Ag": {"height_A": 0.04, "neighbours_A": {"Si": [2.44, 2.55, 2.55, 2.67, 2.69, 2.9, 2.91, 2.92, 2.95], "Co": [2.66]}, "next_atom_beyond_those_A": 3.5, "Voronoi_volume_A3": 16.4, "from_the_nearest_Co_site_A": 0.36}, "emptiest_Co_site_before_it_was_emptied": {"height_A": 1.31, "neighbours_A": {"Si": [2.29, 2.31, 2.32, 2.34, 2.35, 2.39, 2.47], "Co": [2.54, 2.62, 2.64, 2.73, 2.73]}, "next_atom_beyond_those_A": 3.49, "Voronoi_volume_A3": 10.9}, "nearest_atom_to_that_site_now_A": 2.22, "Ag_to_that_A": 2.8, "host_atoms_well_off_their_sites": 1, "over_the_lowest_form_eV": {"r²SCAN": 0.82}}, {"form": "G", "Ag": {"height_A": 1.14, "neighbours_A": {"Si": [2.32, 2.52, 2.52, 2.67, 2.86], "Co": [2.44, 2.49, 2.66]}, "next_atom_beyond_those_A": 3.21, "Voronoi_volume_A3": 15.4, "from_the_nearest_Co_site_A": 2.18}, "antisites": ["Ag on Si, 4.2 Å from the empty site"], "atoms_between_sites": ["Si"], "element_of_the_empty_site": "Co", "emptiest_Co_site_before_it_was_emptied": {"height_A": 1.31, "neighbours_A": {"Si": [2.29, 2.31, 2.32, 2.34, 2.35, 2.39, 2.47], "Co": [2.54, 2.62, 2.64, 2.73, 2.73]}, "next_atom_beyond_those_A": 3.49, "Voronoi_volume_A3": 10.9}, "nearest_atom_to_that_site_now_A": 2.17, "Ag_to_that_A": 2.63, "host_atoms_well_off_their_sites": 1, "over_the_lowest_form_eV": {"r²SCAN": 1.78}}, {"form": "H", "Ag": {"height_A": 0.02, "neighbours_A": {"Si": [2.52, 2.64, 2.64, 2.65, 2.67, 2.68, 2.7, 2.7, 2.72]}, "next_atom_beyond_those_A": 3.59, "Voronoi_volume_A3": 16.0, "from_the_nearest_Co_site_A": 0.17, "moment_muB": -0.0}, "antisites": ["Co on Si, 4.4 Å from the empty site"], "atoms_between_sites": ["Si"], "element_of_the_empty_site": "Co", "emptiest_Co_site_before_it_was_emptied": {"height_A": 1.31, "neighbours_A": {"Si": [2.29, 2.31, 2.32, 2.34, 2.35, 2.39, 2.47], "Co": [2.54, 2.62, 2.64, 2.73, 2.73]}, "next_atom_beyond_those_A": 3.49, "Voronoi_volume_A3": 10.9}, "nearest_atom_to_that_site_now_A": 2.21, "Ag_to_that_A": 2.74, "host_atoms_well_off_their_sites": 2, "over_the_lowest_form_eV": {"r²SCAN": 1.88}}, {"form": "I", "Ag": {"height_A": 0.04, "neighbours_A": {"Si": [2.5, 2.62, 2.62, 2.65, 2.65, 2.71, 2.72, 2.72, 2.74]}, "next_atom_beyond_those_A": 3.64, "Voronoi_volume_A3": 15.8, "from_the_nearest_Co_site_A": 0.1}, "antisites": ["Co on Si, 5.6 Å from the empty site"], "atoms_between_sites": ["Si"], "element_of_the_empty_site": "Co", "emptiest_Co_site_before_it_was_emptied": {"height_A": 1.31, "neighbours_A": {"Si": [2.29, 2.31, 2.32, 2.34, 2.35, 2.39, 2.47], "Co": [2.54, 2.62, 2.64, 2.73, 2.73]}, "next_atom_beyond_those_A": 3.49, "Voronoi_volume_A3": 10.9}, "nearest_atom_to_that_site_now_A": 2.25, "Ag_to_that_A": 2.68, "host_atoms_well_off_their_sites": 2, "over_the_lowest_form_eV": {"r²SCAN": 1.92}}, {"form": "J", "Ag": {"height_A": 2.08, "neighbours_A": {"Si": [2.44, 2.49, 2.55, 2.69, 2.73, 2.75, 2.96, 3.03], "Co": [2.59, 2.64, 2.69, 2.73, 2.84]}, "next_atom_beyond_those_A": 3.36, "Voronoi_volume_A3": 13.8, "from_the_nearest_Co_site_A": 2.36}, "emptiest_Co_site_before_it_was_emptied": {"height_A": 1.31, "neighbours_A": {"Si": [2.29, 2.31, 2.32, 2.34, 2.35, 2.39, 2.47], "Co": [2.54, 2.62, 2.64, 2.73, 2.73]}, "next_atom_beyond_those_A": 3.49, "Voronoi_volume_A3": 10.9}, "nearest_atom_to_that_site_now_A": 1.74, "Ag_to_that_A": 3.62, "host_atoms_well_off_their_sites": 2, "over_the_lowest_form_eV": {"r²SCAN": 3.02}}], "main_hops": [{"hop": 1, "between_forms": ["F", "E"], "atoms_that_move_A": [["Ag", 2.32], ["Co", 2.23], ["Si", 0.96]], "Ag_at_the_top": {"height_A": 0.07, "neighbours_A": {"Si": [2.37, 2.68, 2.78, 2.79, 2.82, 2.84, 2.87, 2.88], "Co": [2.54, 2.87, 2.98, 3.07]}, "next_atom_beyond_those_A": 3.55, "Voronoi_volume_A3": 15.8}, "top_over_its_two_ends_eV": {"r²SCAN": [1.92, 2.39]}, "top_over_the_lowest_form_eV": {"r²SCAN": 2.74}}, {"hop": 2, "between_forms": ["one that isn't listed", "one that isn't listed"], "atoms_that_move_A": [["Co", 2.24], ["Si", 2.05]], "Co_at_the_top": {"height_A": 0.02, "neighbours_A": {"Si": [2.08, 2.29, 2.3, 2.3, 2.31], "Co": [2.34, 2.35]}, "next_atom_beyond_those_A": 2.99, "Voronoi_volume_A3": 12.5, "moment_muB": 0.97}, "top_over_the_lowest_form_eV": {"r²SCAN": 3.22}}, {"hop": 3, "between_forms": ["F", "I"], "atoms_that_move_A": [["Si", 2.34], ["Co", 2.18]], "Si_at_the_top": {"height_A": 0.05, "neighbours_A": {"Co": [2.08, 2.16], "Si": [2.39]}, "next_atom_beyond_those_A": 2.67, "Voronoi_volume_A3": 13.5}, "top_over_its_two_ends_eV": {"r²SCAN": [2.44, 1.34]}, "top_over_the_lowest_form_eV": {"r²SCAN": 3.26}}, {"hop": 4, "between_forms": ["G", "J"], "atoms_that_move_A": [["Si", 1.89], ["Ag", 1.31], ["Si", 0.83], ["Si", 0.81]], "Ag_at_the_top": {"height_A": 1.75, "neighbours_A": {"Si": [2.41, 2.5, 2.64, 2.85, 2.86, 2.93], "Co": [2.55, 2.67, 2.67, 2.92]}, "next_atom_beyond_those_A": 3.18, "Voronoi_volume_A3": 15.4}, "top_over_its_two_ends_eV": {"r²SCAN": [1.7, 0.45]}, "top_over_the_lowest_form_eV": {"r²SCAN": 3.47}}, {"hop": 5, "between_forms": ["H", "B"], "atoms_that_move_A": [["Co", 2.57], ["Co", 2.3], ["Si", 1.81]], "Co_at_the_top": {"height_A": 1.93, "neighbours_A": {"Si": [2.13, 2.14, 2.34, 2.37, 2.4, 2.46], "Co": [2.36]}, "next_atom_beyond_those_A": 2.93, "Voronoi_volume_A3": 12.7}, "top_over_its_two_ends_eV": {"r²SCAN": [1.66, 3.54]}, "top_over_the_lowest_form_eV": {"r²SCAN": 3.54}}], "lowest_route_along_[1-10]": {"hops_in_a_repeat": 15, "repeat_A": {"[1-10]": 7.52, "[33-2]": 0.0}, "highest_hop": 3, "migration_barrier_eV": {"r²SCAN": 3.26, "PBEsol": 3.05, "RPBE": 2.8}}, "lowest_route_along_[33-2]": {"hops_in_a_repeat": 14, "repeat_A": {"[1-10]": 1.88, "[33-2]": 6.23}, "highest_hop": 5, "migration_barrier_eV": {"r²SCAN": 3.54, "PBEsol": 3.4, "RPBE": 3.04}}}], "result": {"along [1-10]": {"migration_barrier_eV": {"r²SCAN": 3.26, "PBEsol": 3.05, "RPBE": 2.8}}, "along [33-2]": {"migration_barrier_eV": {"r²SCAN": 3.54, "PBEsol": 3.4, "RPBE": 3.04}}, "segregation_energy_eV_negative_if_bound": {"r²SCAN": -2.35, "PBEsol": -2.12, "RPBE": -2.12}, "with_the_segregation_energy_counted": {"about": "That difference plus the segregation energy is the change in the activation energy of the flux that this defect carries, while it's dilute and in equilibrium with the perfect crystal. A strongly bound one soon fills its sites, and then gains less. Another defect may carry more.", "easiest_direction_less_the_perfect_crystal_eV": {"r²SCAN": -1.72, "PBEsol": -1.53, "RPBE": -1.53}, "agreement": "The methods agree on the sign. In r²SCAN, PBEsol and RPBE that flux has a lower activation energy along the boundary. They span 0.19 eV, or 11% of the largest."}, "log10_rates": {"about": "The common logarithm of (kT/h) exp(−E/kT), per second, with that migration barrier as E. The prefactor is assumed, and entropies and correlation are left out, so it may be off by a few powers of ten. It's for a defect that is already there.", "at_100_C": {"easiest direction": {"r²SCAN": -31.1, "PBEsol": -28.3, "RPBE": -24.9, "spread": 6.2}, "perfect crystal": {"r²SCAN": -22.6, "PBEsol": -20.5, "RPBE": -16.8, "spread": 5.8}}, "at_400_C": {"easiest direction": {"r²SCAN": -11.3, "PBEsol": -9.7, "RPBE": -7.8, "spread": 3.5}, "perfect crystal": {"r²SCAN": -6.5, "PBEsol": -5.3, "RPBE": -3.3, "spread": 3.2}}}}, "structures": {"of": "Ag in place of Co, with one Co vacancy, at the boundary, relaxed in r²SCAN", "cell_A": [[9.3966, 6.233, 0.0], [-5.638, 6.233, 0.0], [0.0, 0.0, 24.167]], "boundary_at_z_A": 12.08, "symbols": "Si Si Si Si Si Si Si Si Si Si Si Si Si Si Si Si Si Si Si Si Co Co Co Co Co Co Si Si Si Si Si Si Si Si Si Si Si Si Si Si Si Si Si Si Si Si Si Si Si Si Si Si Si Si Si Si Si Si Si Si Si Si Si Si Si Si Si Si Si Si Si Si Si Si Si Si Si Si Si Si Si Si Si Si Si Si Si Si Si Si Si Si Si Si Si Si Si Si Si Si Si Si Si Si Si Si Si Si Si Si Si Si Si Si Si Si Si Si Si Si Si Si Si Si Si Si Co Co Co Co Co Co Co Co Co Co Co Co Co Co Co Co Co Co Co Co Co Co Co Co Co Co Co Co Co Co Co Co Co Co Co Co Co Co Co Co Co Co Co Co Co Co Co Co Co Co Co Co Ag", "lowest_form_A": [[5.77, 3.02, 0.04], [1.75, 3.0, 0.04], [3.74, 4.72, 1.1], [7.53, 4.78, 1.14], [3.75, 0.21, 1.38], [7.53, 0.15, 1.49], [1.9, 6.19, 22.57], [3.75, 0.09, 22.69], [7.52, 4.69, 23.04], [3.75, 4.53, 23.04], [7.65, 9.26, 0.04], [3.63, 9.23, 0.04], [5.62, 10.95, 1.1], [9.41, 11.02, 1.14], [5.63, 6.44, 1.38], [9.41, 6.39, 1.49], [3.78, 12.42, 22.57], [5.63, 6.33, 22.69], [9.4, 10.92, 23.04], [5.63, 10.76, 23.04], [7.51, 2.23, 22.85], [1.81, 0.6, 24.09], [5.7, 0.65, 24.14], [9.39, 8.46, 22.85], [3.69, 6.83, 24.09], [7.58, 6.89, 24.14], [5.64, 1.8, 2.28], [1.88, 1.76, 2.29], [3.77, 3.48, 3.27], [7.51, 3.48, 3.28], [1.88, 5.18, 4.05], [5.64, 5.19, 4.04], [1.89, 0.64, 4.73], [5.63, 0.64, 4.73], [3.76, 2.31, 5.54], [7.52, 2.31, 5.54], [1.88, 4.04, 6.44], [5.63, 4.03, 6.41], [3.74, 5.71, 7.24], [7.52, 5.74, 7.2], [7.52, 1.15, 7.93], [3.76, 1.18, 7.94], [1.89, 2.88, 8.72], [5.63, 2.84, 8.72], [7.47, 4.48, 9.44], [3.76, 4.54, 9.74], [7.54, -0.13, 10.6], [5.6, 6.22, 10.42], [1.88, 1.67, 10.92], [5.67, 1.63, 10.93], [3.86, 3.22, 12.06], [7.72, 3.0, 12.11], [5.65, 1.54, 13.19], [1.88, 1.62, 13.17], [5.59, 6.13, 13.69], [1.9, 6.04, 13.5], [3.76, 4.47, 14.38], [7.5, 4.39, 14.56], [5.63, 2.75, 15.39], [1.9, 2.79, 15.38], [7.52, 1.06, 16.17], [3.76, 1.08, 16.14], [7.52, 5.63, 16.86], [3.75, 5.6, 16.86], [5.63, 3.92, 17.68], [1.88, 3.94, 17.64], [7.52, 2.2, 18.53], [3.76, 2.2, 18.54], [5.64, 0.52, 19.35], [1.87, 0.52, 19.34], [1.87, 5.06, 20.05], [5.64, 5.07, 20.05], [7.51, 3.39, 20.77], [3.76, 3.35, 20.84], [1.95, 1.63, 21.77], [5.56, 1.65, 21.79], [7.52, 8.03, 2.28], [3.76, 8.0, 2.28], [5.65, 9.72, 3.26], [9.38, 9.72, 3.29], [3.76, 11.42, 4.04], [7.52, 11.43, 4.05], [3.76, 6.86, 4.71], [7.51, 6.88, 4.73], [5.64, 8.55, 5.53], [9.4, 8.56, 5.56], [3.76, 10.26, 6.39], [7.52, 10.29, 6.44], [5.66, 11.96, 7.23], [9.41, 11.95, 7.27], [9.4, 7.42, 7.92], [5.63, 7.41, 7.94], [3.77, 9.07, 8.64], [7.5, 9.14, 8.72], [9.39, 10.84, 9.74], [5.71, 10.84, 9.66], [9.47, 6.32, 10.37], [7.51, 12.38, 10.62], [3.76, 7.74, 10.94], [7.48, 7.98, 10.93], [5.41, 9.54, 12.11], [9.44, 9.53, 12.06], [7.54, 7.91, 13.18], [3.76, 7.7, 13.22], [7.49, 12.33, 13.46], [3.83, 12.46, 13.71], [5.64, 10.74, 14.38], [9.39, 10.79, 14.35], [7.5, 9.05, 15.38], [3.77, 9.01, 15.4], [9.4, 7.33, 16.14], [5.63, 7.31, 16.15], [9.39, 11.85, 16.81], [5.64, 11.85, 16.86], [7.51, 10.19, 17.64], [3.77, 10.17, 17.67], [9.4, 8.44, 18.52], [5.64, 8.43, 18.54], [7.52, 6.76, 19.33], [3.75, 6.75, 19.35], [3.76, 11.3, 20.05], [7.53, 11.3, 20.05], [9.39, 9.63, 20.76], [5.65, 9.59, 20.83], [3.83, 7.86, 21.77], [7.44, 7.88, 21.79], [5.64, 4.11, 2.03], [1.87, 4.04, 2.05], [3.76, 1.2, 3.45], [7.52, 1.2, 3.47], [3.75, 4.62, 5.24], [7.51, 4.62, 5.24], [1.88, 1.75, 6.74], [5.64, 1.74, 6.74], [5.61, 5.15, 8.47], [1.88, 5.14, 8.54], [7.56, 2.24, 9.97], [3.78, 2.25, 9.98], [3.85, 5.6, 12.06], [3.76, 2.18, 14.12], [7.53, 2.14, 14.16], [5.62, 5.04, 15.62], [1.88, 5.06, 15.56], [5.64, 1.63, 17.36], [1.88, 1.64, 17.35], [7.52, 4.51, 18.83], [3.75, 4.49, 18.88], [3.76, 1.06, 20.6], [7.52, 1.07, 20.6], [1.85, 3.91, 22.08], [5.66, 3.96, 22.1], [7.52, 10.34, 2.03], [3.75, 10.28, 2.05], [5.64, 7.44, 3.44], [9.4, 7.44, 3.49], [5.65, 10.85, 5.24], [9.4, 10.86, 5.26], [3.76, 7.95, 6.71], [7.51, 7.99, 6.75], [7.54, 11.42, 8.52], [3.77, 11.38, 8.44], [9.38, 8.55, 9.97], [5.59, 8.56, 10.0], [3.7, 10.28, 10.72], [9.41, 11.91, 12.03], [5.5, 11.95, 12.04], [5.63, 8.45, 14.11], [9.4, 8.52, 14.14], [7.51, 11.32, 15.54], [3.76, 11.3, 15.6], [7.52, 7.88, 17.33], [3.76, 7.87, 17.36], [9.4, 10.75, 18.81], [5.64, 10.73, 18.86], [5.64, 7.3, 20.6], [9.4, 7.31, 20.59], [3.73, 10.14, 22.08], [7.54, 10.2, 22.1], [7.52, 5.52, 12.09]], "top_of_the_easiest_route_A": [[5.77, 3.02, 0.04], [1.75, 3.0, 0.04], [3.74, 4.72, 1.1], [7.53, 4.78, 1.14], [3.75, 0.21, 1.38], [7.53, 0.15, 1.49], [1.9, 6.19, 22.57], [3.75, 0.09, 22.69], [7.52, 4.69, 23.04], [3.75, 4.53, 23.04], [7.65, 9.26, 0.04], [3.63, 9.23, 0.04], [5.62, 10.95, 1.1], [9.41, 11.02, 1.14], [5.63, 6.44, 1.38], [9.41, 6.39, 1.49], [3.78, 12.42, 22.57], [5.63, 6.33, 22.69], [9.4, 10.92, 23.04], [5.63, 10.76, 23.04], [7.51, 2.23, 22.85], [1.81, 0.6, 24.09], [5.7, 0.65, 24.14], [9.39, 8.46, 22.85], [3.69, 6.83, 24.09], [7.58, 6.89, 24.14], [5.64, 1.8, 2.28], [1.88, 1.77, 2.28], [3.77, 3.48, 3.27], [7.5, 3.47, 3.27], [1.88, 5.18, 4.05], [5.63, 5.19, 4.04], [1.89, 0.63, 4.7], [5.63, 0.64, 4.72], [3.77, 2.31, 5.52], [7.52, 2.31, 5.54], [1.88, 4.05, 6.43], [5.63, 4.04, 6.42], [3.75, 5.71, 7.26], [7.51, 5.72, 7.22], [7.51, 1.15, 7.91], [3.76, 1.19, 7.94], [1.9, 2.88, 8.65], [5.63, 2.87, 8.7], [7.53, 4.47, 9.52], [3.75, 4.62, 9.74], [7.51, -0.09, 10.62], [5.6, 6.22, 10.46], [1.84, 1.75, 10.87], [5.62, 1.7, 10.9], [3.82, 3.33, 12.05], [7.56, 2.98, 12.06], [5.62, 1.67, 13.19], [1.84, 1.7, 13.22], [5.6, 6.19, 13.62], [1.87, 6.1, 13.46], [3.75, 4.57, 14.34], [7.53, 4.41, 14.56], [5.63, 2.8, 15.39], [1.91, 2.8, 15.45], [7.51, 1.07, 16.17], [3.76, 1.12, 16.13], [7.51, 5.63, 16.87], [3.75, 5.61, 16.84], [5.63, 3.95, 17.66], [1.89, 3.96, 17.65], [7.52, 2.21, 18.53], [3.78, 2.21, 18.56], [5.64, 0.53, 19.34], [1.88, 0.52, 19.37], [1.87, 5.07, 20.05], [5.64, 5.07, 20.06], [7.51, 3.39, 20.77], [3.76, 3.36, 20.83], [1.96, 1.63, 21.78], [5.56, 1.65, 21.8], [7.51, 8.03, 2.28], [3.75, 8.0, 2.28], [5.65, 9.71, 3.26], [9.38, 9.72, 3.28], [3.76, 11.42, 4.04], [7.52, 11.43, 4.04], [3.76, 6.87, 4.72], [7.5, 6.87, 4.7], [5.62, 8.54, 5.52], [9.4, 8.55, 5.53], [3.76, 10.24, 6.38], [7.51, 10.28, 6.43], [5.65, 11.95, 7.21], [9.39, 11.95, 7.27], [9.4, 7.36, 7.81], [5.64, 7.41, 7.95], [3.79, 9.07, 8.71], [7.48, 9.12, 8.66], [9.38, 10.78, 9.69], [5.63, 10.8, 9.7], [9.49, 6.25, 10.33], [7.45, 12.52, 10.52], [3.76, 7.86, 10.91], [7.6, 7.86, 10.84], [5.87, 9.7, 12.04], [8.17, 10.34, 12.03], [7.6, 7.82, 13.25], [3.76, 7.82, 13.17], [7.46, 12.48, 13.56], [3.86, 12.42, 13.76], [5.63, 10.75, 14.4], [9.39, 10.7, 14.39], [7.49, 9.05, 15.44], [3.79, 8.99, 15.39], [9.41, 7.27, 16.28], [5.64, 7.34, 16.13], [9.39, 11.87, 16.81], [5.66, 11.86, 16.89], [7.51, 10.2, 17.66], [3.77, 10.15, 17.7], [9.4, 8.45, 18.55], [5.63, 8.44, 18.56], [7.52, 6.76, 19.37], [3.75, 6.76, 19.35], [3.75, 11.3, 20.06], [7.53, 11.3, 20.06], [9.39, 9.64, 20.77], [5.64, 9.59, 20.84], [3.83, 7.86, 21.78], [7.44, 7.88, 21.8], [5.64, 4.11, 2.03], [1.87, 4.05, 2.05], [3.77, 1.2, 3.43], [7.52, 1.2, 3.48], [3.76, 4.62, 5.25], [7.51, 4.62, 5.24], [1.91, 1.74, 6.69], [5.63, 1.74, 6.73], [5.64, 5.16, 8.51], [1.87, 5.16, 8.55], [7.52, 2.22, 9.92], [3.74, 2.35, 9.97], [9.38, 8.65, 12.06], [3.85, 5.69, 12.04], [3.75, 2.31, 14.12], [7.52, 2.16, 14.17], [5.64, 5.09, 15.57], [1.87, 5.09, 15.54], [5.64, 1.65, 17.35], [1.91, 1.64, 17.4], [7.51, 4.51, 18.84], [3.76, 4.51, 18.86], [3.77, 1.07, 20.61], [7.52, 1.08, 20.6], [1.85, 3.91, 22.08], [5.66, 3.96, 22.1], [7.52, 10.34, 2.03], [3.75, 10.28, 2.05], [5.63, 7.43, 3.43], [9.4, 7.44, 3.47], [5.64, 10.85, 5.22], [9.39, 10.86, 5.27], [3.76, 7.95, 6.73], [7.49, 7.97, 6.69], [7.49, 11.42, 8.53], [3.78, 11.33, 8.43], [9.4, 8.47, 9.71], [5.67, 8.53, 10.02], [9.33, 12.16, 12.02], [5.49, 12.1, 12.02], [5.67, 8.49, 14.07], [9.41, 8.4, 14.4], [7.5, 11.34, 15.55], [3.78, 11.25, 15.65], [7.5, 7.88, 17.39], [3.76, 7.86, 17.35], [9.4, 10.76, 18.81], [5.64, 10.73, 18.89], [5.63, 7.3, 20.61], [9.4, 7.32, 20.6], [3.73, 10.14, 22.09], [7.54, 10.2, 22.1], [-1.75, -0.8, 12.04]]}, "notes_on_the_results": {"doubts": ["For Ag in place of Co, with one Co vacancy, at the boundary: its route along [1-10] passes a form with an atom on another element's site, and such routes weren't sought systematically.", "For Ag in place of Co, with one Co vacancy, at the boundary: its route along [33-2] passes a form with an atom on another element's site, and such routes weren't sought systematically.", "For Ag in place of Co, with one Co vacancy, at the boundary: its highest hop along [33-2] moves 3 atoms at once, by 6.7 Å in all, in a cell only 8.4 Å wide, so its barrier may depend on that width.", "For Ag in place of Co, with one Co vacancy, in the perfect crystal: its route in any direction passes a form with an atom on another element's site, and such routes weren't sought systematically."]}, "run_times": ["search for forms and paths on the learned potential PET-MAD, 2 runs (179 atoms): 60 to 25,776 s each on 16 vCPUs (AMD EPYC 9755).", "r²SCAN relaxations of forms, paths and saddles in the DFT code, 16 runs (179 atoms): 12 to 250 s each on one H100.", "force constants on the learned potential PET-MAD, from which DFT's optimiser starts, 14 runs (179 atoms): 90 to 767 s each on 8 vCPUs (AMD EPYC 9755).", "search for forms and paths on the learned potential PET-MAD, 14 runs (95 to 179 atoms): 1 to 4,340 s each on 8 vCPUs (AMD EPYC 9755).", "r²SCAN single point, with a search for lower electronic states, in the DFT code, 16 runs (179 to 180 atoms): 57 to 87 s each on one H100.", "PBEsol stresses of the perfect crystal, for its lattice, in the DFT code (3 atoms): 6 s on 16 vCPUs (AMD EPYC).", "PBEsol single point, with a search for lower electronic states, in the DFT code, 6 runs (179 to 180 atoms): 24 to 26 s each on one H100.", "RPBE stresses of the perfect crystal, for its lattice, in the DFT code (3 atoms): 6 s on 16 vCPUs (AMD EPYC).", "RPBE single point, with a search for lower electronic states, in the DFT code, 5 runs (179 atoms): 23 to 31 s each on one H100.", "RPBE single point, with a search for lower electronic states, in the DFT code (180 atoms): 26 s on one H200.", "r²SCAN relaxations of forms, paths and saddles in the DFT code, 8 runs (95 atoms): 232 to 589 s each on 8 vCPUs (AMD EPYC 9755).", "r²SCAN single point, with a search for lower electronic states, in the DFT code, 7 runs (95 to 96 atoms): 340 to 753 s each on 8 vCPUs (AMD EPYC, AMD EPYC 9755).", "PBEsol single point, with a search for lower electronic states, in the DFT code, 3 runs (95 to 96 atoms): 149 to 240 s each on 8 vCPUs (AMD EPYC, AMD EPYC 9755).", "RPBE single point, with a search for lower electronic states, in the DFT code, 3 runs (95 to 96 atoms): 137 to 336 s each on 8 vCPUs (AMD EPYC, AMD EPYC 9755)."]}